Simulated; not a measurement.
{"formula": "Hf3Ni20B6", "space_group": "Fm-3m", "property": "electric field gradients and quadrupole couplings", "method": {"name": "r²SCAN", "program": "our DFT code", "known_error": "In our tests on 74 crystals, 83 quadrupole couplings of various elements lay typically 10% from the measured ones, and within 25% four times in five, though small ones can be far off."}, "notes": ["The gradients are for atoms at rest. Vzz is the tensor's principal value of largest size. A coupling is the size of eQVzz/h, for the isotope's tabulated quadrupole moment Q (Stone, IAEA, INDC(NDS)-0833, 2021). A site's number counts its element's sites in the structure's order.", "Spin–orbit coupling is left out, which can move the gradients at and beside Hf. In our tests it moved some heavy elements' by next to nothing, and Bi's in Bi₂Se₃ by over half."], "caution": "Some of these results are doubtful; see the notes after them.", "structure": {"cell": {"a": 10.573}, "sites": [["Hf", "4a", 0, 0, 0], ["Hf", "8c", 0.25, 0.25, 0.25], ["Ni", "32f", 0.386, 0.386, 0.386], ["Ni", "48h", 0, 0.1724, 0.1724], ["B", "24e", 0.2671, 0, 0]], "relaxed_in": "r²SCAN", "starting_structure": "a calculated one from the Materials Project"}, "values": {"sites": {"Hf1": {"Vzz_1e21_V_per_m2": 0.0}, "Hf2": {"Vzz_1e21_V_per_m2": 0.0}, "Ni1": {"Vzz_1e21_V_per_m2": 3.27, "asymmetry": 0.0, "isotope": "61Ni", "quadrupole_coupling_size_MHz": 12.8, "highest_NQR_line_MHz": 6.4}, "Ni2": {"Vzz_1e21_V_per_m2": -0.59, "asymmetry": 0.8, "isotope": "61Ni", "quadrupole_coupling_size_MHz": 2.33, "highest_NQR_line_MHz": 1.28}, "B": {"Vzz_1e21_V_per_m2": 0.19, "asymmetry": 0.0, "Vzz_axis": "along ⟨100⟩", "isotope": "11B", "quadrupole_coupling_size_MHz": 0.19, "highest_NQR_line_MHz": 0.095}}}, "ground_state": {"method": "r²SCAN", "program": "our DFT code", "energy_above_hull_meV_per_atom": 0, "magnetic_order": "none"}, "notes_on_the_results": {"notes": ["Among the atoms of B, Vzz lies along 3 different directions.", "By Löwdin's projections, B's p orbital along the axis of Vzz holds 0.97 electrons, and the two across it 0.99 each on average. These counts move charge from anions to cations, so they compare only between sites with like neighbours, and to about 0.03 electron. In our tests an imbalance of under 0.2 electron followed the gradient poorly.", "The gradient at Ni1 and Ni2 is less sure than the known error says. In our repeats of gradients over 0.3 × 10²¹ V/m² that passed our other checks, our DFT code's and VASP's sizes differed by over a quarter at 17 of 48 sites of Ni and 12 of 44 of Ir, against 4% of all others.", "At Ni1 and Ni2, a coarser mesh of k-points may change the gradient by up to a quarter, or by 0.04 × 10²¹ V/m² where it is small."]}, "run_times": {"this_property": ["Our DFT code, r²SCAN single point with electric field gradients (29 atoms, 7×7×7 k-mesh): 15 s on 16 vCPUs (AMD EPYC).", "Our DFT code, r²SCAN single point with electric field gradients (29 atoms, 6×6×6 k-mesh): 48 s on 4 vCPUs (AMD EPYC).", "Our DFT code, r²SCAN single point (29 atoms, 7×7×7 k-mesh): 21 s on 16 vCPUs (AMD EPYC).", "Together these used 13 vCPU-minutes."]}}